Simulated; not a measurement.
{"formula": "CaTa2O(P4O13)(P2O7)", "space_group": "C2/m", "property": "point defect", "of": {"defect": "interstitial H"}, "method": {"name": "HSE06 supercell at one k-point, with the atoms held where r²SCAN left them after a search in PBEsol, and corrected for its size", "program": "VASP 6.6.1, with our DFT code for the band gap and the permittivities, and pydefect 0.10.1 for the correction"}, "notes": ["Charges from +1 to −3 were calculated, in a supercell of 120 atoms whose images lie 10.6 Å apart. There, at one mean-value k-point, away from Γ, VASP relaxed 16 defect structures with PBEsol, and then, with r²SCAN, the best at each charge that the defect held. A relaxation stops, often at its first step in the second functional, once it is predicted to gain under 4 meV more in the first or 8 meV in the second, and that gain is counted. One that runs out of steps may have up to 50 meV left. The size correction (after Kumagai and Oba) uses a static permittivity of 6.7 to 7.9 by axis.", "Only its likeliest places were calculated, so a lower one may have been missed. Only the nearest neighbours are listed, so longer bonds may be left out.", "In such a compound of Ta, HSE06's gap may be too wide as well as too narrow, and the levels' depths err with it.", "The remaining notes are on the crystal's structure and ground state.", "In a wide-gap oxide of Ti, V, Nb, Ta, Mo or W, the gap in r²SCAN is typically 0 to 15% below the measured edge of absorption, by our tests."], "caution": "Some of these results are doubtful; see the notes after them.", "structure": {"cell": {"a": 13.312, "b": 10.642, "c": 12.413, "beta": 96.08}, "sites": [["Ca", "4i", 0.2248, 0, 0.6334], ["Ta", "4g", 0, 0.2444, 0], ["Ta", "4i", 0.2867, 0, 0.3209], ["P", "4i", 0.1403, 0, 0.9088], ["P", "4i", 0.3434, 0, 0.043], ["P", "8j", 0.0597, 0.2644, 0.6027], ["P", "8j", 0.1108, 0.2399, 0.267], ["O", "4h", 0, 0.3321, 0.5], ["O", "4i", 0.1265, 0, 0.7896], ["O", "4i", 0.2595, 0, 0.9428], ["O", "4i", 0.2779, 0, 0.4601], ["O", "4i", 0.2974, 0, 0.1463], ["O", "8j", 0.0245, 0.1956, 0.3385], ["O", "8j", 0.0573, 0.2386, 0.1497], ["O", "8j", 0.0943, 0.3815, 0.9722], ["O", "8j", 0.0988, 0.1161, 0.9647], ["O", "8j", 0.1014, 0.3701, 0.6764], ["O", "8j", 0.1306, 0.1702, 0.5689], ["O", "8j", 0.1518, 0.364, 0.2991], ["O", "8j", 0.185, 0.1312, 0.2774]], "relaxed_in": "r²SCAN", "starting_structure": "a guess, made by putting other elements into another crystal's structure, and relaxing or resizing it with learned potentials"}, "values": {"host_band_gap_eV": 4.82, "stable_charges": null, "transition_levels": [{"charges": "+1/0", "above_valence_band_eV": null, "below_conduction_band_eV": null}, {"charges": "0/-1", "above_valence_band_eV": null, "below_conduction_band_eV": null}]}, "ground_state": {"method": "r²SCAN", "program": "our DFT code", "energy_above_hull_meV_per_atom": 0, "magnetic_order": "none"}, "notes_on_the_results": {"notes": ["VASP then ran HSE06 on three of the defect's structures and on the perfect cell, with the atoms held. Those are the states that were stable in r²SCAN or might become so, and the hybrid hasn't tested any other charge. The valence-band top is the perfect cell's highest level, moved by r²SCAN's step from its k-point to the true top, and the gap of 4.8 eV is HSE06's by our DFT code. These values leave out spin–orbit coupling, which narrows the ground state's gap by 0.04 eV.", "As the Fermi level rises through the gap, the defect's charge seems to go from +1 to 0, then −1. (+1/0) isn't settled: at a charge of 0, the study in r²SCAN, with self-interaction taken out, traps its electron, and the hybrid binds it less than that study does, and by under 0.6 eV if at all, on a structure from that study. Whatever that state's energy, the charges +1 and −1 cross 4.55 eV above the valence-band top and 0.27 eV below the conduction-band bottom, so the donor level is at least that deep. (0/−1) isn't settled: at a charge of 0, the study in r²SCAN, with self-interaction taken out, traps its electron, and the hybrid binds it less than that study does, and by under 0.6 eV if at all, on a structure from that study. The charge of −1 may not be stable at all, since the state at a charge of 0 may lie lower.", "Counting from the valence-band top, the study from r²SCAN's energies, in the same gap, has (+1/0) at 3.82 eV. That study's energy at a charge of 0 isn't plain r²SCAN's, whose self-interaction tends to spread a carrier. The trapped electron's energy is taken from its orbital, as calculated in the same structure without that carrier.", "At a charge of +1, it has 1 O at 0.98 Å. At a charge of −1, it has 1 P at 1.42 Å.", "With self-interaction taken out, the study in r²SCAN traps an electron 1.00 eV from the conduction-band bottom, at a charge of 0. Methods can differ by half an eV or more on such a carrier, even on one structure.", "These further numbers aren't settled. A state at a charge of 0 isn't counted, since a carrier is bound less than in r²SCAN with its self-interaction taken out. If it is counted, then by HSE06's own states, at +1, 0 and −1, (+1/0) lies 0.35 eV below the conduction-band bottom, and (0/−1) lies 0.19 eV below the conduction-band bottom. The energy of so spread an electron depends on the cell. At its one k-point, the perfect crystal's lowest empty level lies 0.08 eV above the conduction-band bottom, and the electron gains up to 0.07 eV by exchange with itself.", "No starting structure put a second electron into the first one's distortion, so a state with two may lie lower than any here, which would deepen its level or add one."], "on_the_method": {"known_error": "This sort of defect wasn't checked systematically, but donors' levels deeper than 0.1 eV were 0.3 eV from measured ones on average, and anion vacancies' 0.5 eV."}}, "run_times": {"this_property": ["Our DFT code, r²SCAN single point (60 atoms, 16 k-points): 8 s on 16 vCPUs (AMD EPYC).", "Our DFT code, HSE06 single point with band energies (60 atoms, 9 k-points, bands at 1 k-point): 4.2 min on 32 vCPUs (Intel Xeon).", "Our DFT code, r²SCAN single point with band energies (60 atoms, 30 k-points, bands at 4 k-points): 17 s on 16 vCPUs (AMD EPYC).", "Our DFT code, r²SCAN DFPT Γ-point phonons, permittivity and Born charges with their ground state (60 atoms, 16 k-points, further k-points of its own for the field's response): 7.6 min on 16 vCPUs (Intel Xeon).", "pydefect, finite-size charge corrections, 23 runs: 2 to 5 s each on 4 vCPUs, summing to 58 s.", "Its runs, timed or not, include those on the perfect crystal, and the semilocal search for the defect's structures."]}}